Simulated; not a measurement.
{"material": "amorphous Si₆₉Al₃₁ oxide", "family": "silicate glasses and oxynitrides", "design": {"base": "Si", "second": "Al", "second_percent": 31, "third": null, "third_percent": 0, "fourth": null, "fourth_percent": 0, "nitrogen": 0}, "nominal_atomic_percent": {"Al": 10.9, "O": 64.85, "Si": 24.25}, "method": "One cell of this glass, which learned potentials quenched from the melt and DFT then relaxed. One cell's values scatter about the glass's. Springs kept the hot anions from pairing. So fast a quench leaves more disorder than a real glass has, and the composition may really crystallise or unmix. VASP then calculated the cells in r²SCAN+rVV10 at one k-point, without spin. A cell counts as relaxed if no force is over 0.15 eV/Å. A learned potential proposes how the ions follow a strain or a field, and directions in which it slides are pinned. That can leave one cell's modulus a fifth too high. The moduli are Voigt's averages, an upper bound. Neighbours are counted within 1.32 times the cation's usual distance to its three nearest anions, and their means are over the cations. The mean bond length averages each kind of bond's median. The formation energy is from the elements' crystals and molecules, whose runs had their own cutoff and k-meshes, with no correction. The electrons' responses are plain r²SCAN's. The spectrum is of independent electrons on a finer mesh, with the empty bands raised by HSE06's shift. Tauc's line is fitted where α is 30,000 to 200,000 per cm, and no gap is given where it ends well below the cells' lowest transitions. The index is at 633 nm, from ε∞ in a finite field, with that spectrum's dispersion.", "check_against_measurements": {"summary": "Against measurements on dense films and bulk glasses of oxides and oxynitrides, this method's mean error, and its root-mean-square error in a change, were: density 1% low and 5% (45 cases); Young's modulus 18% low and 21% (29 cases); index 1% high and 3% (34 cases); dielectric constant κ 3% low and 37% (76 cases); Tauc gap 13% low and 23% (31 cases, and 1 with no value). Over amorphous materials of all sorts, they were 1% high and 2% for 50 bond lengths, and 1% high and 13% for 53 coordination numbers. No formation energy or thermal conductivity was compared.", "properties": {"density": {"bar": "met", "least_change_taken_as_resolved": "12%"}, "Young's modulus": {"bar": "missed, with an error in a change of 21% (23% among films), against a bar of 11% and 64% for predicting no change", "least_change_taken_as_resolved": "26%"}, "refractive index": {"bar": "missed, with an error in a change of 4.1% among films, against a bar of 3.5% and 19% for predicting no change", "least_change_taken_as_resolved": "7%"}, "dielectric constant κ": {"bar": "missed, with an error in a change of 37% (45% among films), against a bar of 15% and 90% for predicting no change", "least_change_taken_as_resolved": "57%"}, "Tauc gap": {"bar": "missed, with an error in a change of 23%, against a bar of 9% and 39% for predicting no change", "least_change_taken_as_resolved": "26%"}, "mean bond length": {"bar": "missed, with an error in a change of 2.7% among films, against a bar of 2% and 22% for predicting no change", "least_change_taken_as_resolved": "4%"}, "mean coordination number": {"bar": "missed, with an error in a change of 13% (15% among films), against a bar of 10% and 69% for predicting no change", "least_change_taken_as_resolved": "17%"}}}, "atoms_in_the_cell": {"Al": 10, "O": 63, "Si": 24}, "density_g_per_cm3": 2.379, "youngs_modulus_gpa": 69.141, "mean_coordination": 4.059, "mean_bond_length_angstrom": 1.663, "formation_energy_ev_per_atom": -3.004, "bulk_modulus_gpa": 39.97, "shear_modulus_gpa": 28.531, "failures": [], "structure_from_the_learned_potential": {"cubic_cell_side_angstrom": 11.137, "positions_angstrom": {"Al": [[6.072, 7.907, 6.653], [3.982, 6.418, 4.65], [10.857, 5.218, 10.534], [10.639, 2.808, 3.336], [0.594, 4.933, 4.652], [5.363, 10.87, 6.275], [5.121, 2.166, 2.409], [5.542, 11.104, 0.669], [2.682, 9.336, 5.06], [5.97, 7.814, 3.417]], "O": [[9.973, 3.358, 1.828], [0.623, 5.694, 0.796], [9.868, 4.049, 7.237], [0.48, 5.215, 8.999], [7.122, 6.179, 1.01], [3.82, 3.329, 7.861], [0.606, 10.603, 1.417], [2.88, 7.708, 4.773], [0.788, 1.058, 10.618], [2.103, 7.542, 7.879], [10.458, 3.18, 10.347], [9.63, 1.06, 0.615], [1.169, 3.437, 3.694], [9.637, 6.655, 1.997], [6.239, 2.305, 3.695], [0.478, 6.158, 3.527], [3.093, 5.108, 3.921], [9.277, 5.939, 10.65], [1.371, 2.662, 8.626], [0.081, 9.814, 3.927], [5.565, 7.334, 5.066], [10.147, 3.949, 4.618], [0.839, 8.094, 1.93], [6.71, 9.616, 6.289], [8.915, 8.273, 5.853], [3.44, 1.254, 9.439], [8.453, 8.385, 0.565], [8.931, 10.733, 5.13], [0.867, 5.221, 6.321], [7.977, 3.028, 0.02], [5.529, 3.837, 5.819], [6.064, 1.247, 6.062], [4.823, 8.907, 2.682], [4.606, 0.322, 2.253], [10.039, 6.629, 7.52], [7.477, 8.445, 3.014], [10.385, 1.167, 3.66], [7.332, 7.09, 7.485], [4.728, 10.447, 10.482], [5.706, 3.997, 10.11], [4.265, 10.382, 4.837], [10.198, 10.199, 10.268], [0.162, 9.443, 8.107], [5.951, 3.958, 1.591], [5.307, 6.244, 2.917], [4.598, 7.921, 7.507], [3.749, 5.618, 6.469], [3.136, 3.746, 10.309], [4.502, 5.767, 0.437], [8.489, 5.626, 5.647], [7.966, 2.975, 5.618], [9.2, 10.241, 2.463], [3.536, 2.735, 2.707], [2.459, 9.972, 3.245], [6.979, 10.417, 1.183], [3.933, 5.89, 9.044], [2.542, 9.884, 9.117], [4.636, 10.743, 7.792], [5.711, 1.78, 0.654], [8.851, 10.196, 7.773], [2.06, 9.888, 6.51], [10.43, 0.983, 8.521], [3.09, 3.072, 5.398]], "Si": [[4.135, 10.224, 3.175], [2.804, 3.542, 3.844], [10.861, 0.063, 0.222], [8.0, 9.364, 1.798], [8.696, 6.881, 6.675], [10.963, 5.282, 7.551], [4.293, 4.885, 10.233], [0.174, 1.992, 9.443], [3.871, 10.832, 9.183], [6.437, 2.563, 5.262], [9.889, 10.799, 3.815], [9.05, 4.117, 5.827], [4.029, 3.935, 6.403], [1.744, 9.161, 7.903], [9.474, 2.654, 0.499], [0.132, 6.595, 2.049], [5.708, 5.603, 1.512], [8.632, 6.774, 0.725], [0.947, 9.54, 2.575], [2.939, 2.709, 9.064], [8.395, 9.738, 6.275], [3.535, 6.771, 7.755], [10.192, 10.476, 8.653], [6.403, 3.193, 0.186]]}}, "structure_relaxed_by_dft": {"cubic_cell_side_angstrom": 11.085, "positions_angstrom": {"Al": [[6.04, 7.864, 6.652], [3.973, 6.379, 4.621], [10.814, 5.175, 10.491], [10.582, 2.827, 3.323], [0.681, 4.918, 4.631], [5.331, 10.816, 6.248], [5.14, 2.161, 2.372], [5.516, 11.04, 0.66], [2.664, 9.305, 5.042], [5.963, 7.758, 3.421]], "O": [[9.899, 3.396, 1.827], [0.623, 5.659, 0.804], [9.863, 4.028, 7.234], [0.527, 5.205, 8.979], [7.058, 6.149, 1.024], [3.829, 3.291, 7.828], [0.636, 10.586, 1.405], [2.89, 7.68, 4.767], [0.783, 1.073, 10.542], [2.048, 7.506, 7.802], [10.418, 3.198, 10.297], [9.592, 1.088, 0.623], [1.174, 3.387, 3.657], [9.57, 6.619, 1.993], [6.251, 2.281, 3.67], [0.463, 6.148, 3.526], [3.001, 5.081, 3.953], [9.223, 5.876, 10.597], [1.36, 2.647, 8.537], [0.1, 9.795, 3.921], [5.559, 7.277, 5.065], [10.145, 3.957, 4.619], [0.812, 8.071, 1.905], [6.661, 9.562, 6.241], [8.894, 8.24, 5.82], [3.409, 1.227, 9.411], [8.396, 8.333, 0.528], [8.86, 10.693, 5.08], [0.93, 5.181, 6.308], [7.936, 3.041, 11.068], [5.536, 3.826, 5.782], [6.047, 1.239, 6.05], [4.827, 8.848, 2.663], [4.607, 0.326, 2.244], [10.035, 6.608, 7.484], [7.462, 8.399, 3.002], [10.312, 1.185, 3.62], [7.322, 7.09, 7.49], [4.686, 10.351, 10.448], [5.65, 4.005, 10.045], [4.253, 10.333, 4.816], [10.128, 10.165, 10.23], [0.113, 9.41, 8.051], [5.913, 3.917, 1.579], [5.245, 6.184, 2.946], [4.563, 7.877, 7.496], [3.743, 5.575, 6.44], [3.085, 3.705, 10.276], [4.432, 5.727, 0.467], [8.441, 5.593, 5.657], [7.971, 2.942, 5.61], [9.201, 10.17, 2.419], [3.562, 2.75, 2.661], [2.465, 9.916, 3.221], [6.967, 10.391, 1.182], [3.843, 5.867, 9.015], [2.493, 9.818, 9.083], [4.601, 10.679, 7.761], [5.697, 1.758, 0.612], [8.76, 10.165, 7.735], [2.026, 9.88, 6.476], [10.34, 0.999, 8.473], [3.118, 3.003, 5.357]], "Si": [[4.138, 10.167, 3.156], [2.8, 3.497, 3.814], [10.814, 0.084, 0.221], [7.974, 9.312, 1.772], [8.677, 6.858, 6.663], [10.964, 5.264, 7.528], [4.221, 4.866, 10.197], [0.158, 2.006, 9.372], [3.83, 10.752, 9.152], [6.443, 2.545, 5.24], [9.842, 10.76, 3.784], [9.045, 4.098, 5.821], [4.032, 3.897, 6.369], [1.694, 9.124, 7.852], [9.423, 2.678, 0.497], [0.118, 6.569, 2.045], [5.651, 5.563, 1.525], [8.573, 6.724, 0.714], [0.951, 9.509, 2.558], [2.917, 2.679, 9.015], [8.337, 9.696, 6.231], [3.481, 6.735, 7.708], [10.102, 10.44, 8.614], [6.362, 3.181, 0.149]]}}, "run_times": ["melt and quench on the learned potential PET-MAD-S 1.6 (with VASP's single points, to correct its pressure), 6 runs (97 to 102 atoms): 2,769 to 5,760 s each on 4 vCPUs (AMD EPYC, Intel Xeon).", "r²SCAN+rVV10 relaxation in VASP, 6 runs (97 to 102 atoms): 228 to 786 s each on 16 vCPUs (AMD EPYC, Intel Xeon).", "r²SCAN response to a field in VASP, 4 runs (97 to 102 atoms): 565 to 1,538 s each on 16 vCPUs (AMD EPYC, Intel Xeon).", "r²SCAN+rVV10 force constants in VASP, 4 runs (97 to 102 atoms): 450 to 543 s each on 16 vCPUs (AMD EPYC, Intel Xeon).", "r²SCAN+rVV10 elastic constants in VASP, 6 runs (97 to 102 atoms): 591 to 1,081 s each on 16 vCPUs (AMD EPYC, Intel Xeon).", "HSE06 levels in VASP, 4 runs (97 to 102 atoms): 86 to 143 s each on 16 vCPUs (AMD EPYC).", "r²SCAN optical spectrum in VASP, 4 runs (97 to 102 atoms): 434 to 539 s each on 16 vCPUs (AMD EPYC, Intel Xeon).", "r²SCAN response to a field in VASP (again, by damped steps, as the Born charges had missed their sum rule), 2 runs (97 to 102 atoms): 1,861 to 1,974 s each on 16 vCPUs (AMD EPYC)."]}